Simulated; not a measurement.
{"film": "amorphous In–Ga–Zn oxide (In:Ga:Zn = 2:3:1)", "defect": "one added H", "series": "Added H atoms in amorphous In–Ga–Zn oxide (In:Ga:Zn = 2:3:1), from site to site", "method": "Plane-wave PAW DFT in our DFT code, at the one k-point (¼, ¼, ¼) and at the film's own fixed lattice. r²SCAN found the structures, with the middle of a smooth cutoff at 330 eV in the searches and then at 540 eV. HSE06, DD-PBE0 and HISS are single points at those structures, at 510 eV. DD-PBE0 has 1/ε∞ = 0.282 of exact exchange, by the film's calculated ε∞, and HISS is a double range-separated hybrid. An even number of electrons was relaxed without spin, and then tested for a lower magnetic state in r²SCAN, but in the hybrids only at saddles with a narrow gap. \"HSE06, relaxed\" is no single point, but has each structure converged again in HSE06. At each charge DFT relaxed starting structures about the site, and for a full shell that stayed there a learned potential proposed more. The lowest form at the site was taken, which needn't be the lowest in the cell. Where hops were searched, it then settled, step by step, into any lower minimum that it reaches with its electrons kept, either over less than 0.2 eV or, if that minimum is no hop away, by a way no higher than its lowest hop. Values are for the settled form unless they say otherwise. H was searched throughout one sphere, of radius 3.5 Å about an O, so its forms lie at different places. At +1 it's a hydroxyl. At −1 it was searched as H⁻ on metal, and separately as a hydroxyl beside two electrons that metals trap within 4.2 Å of the H, and a level takes the lower of those in each method unless it says otherwise. That second search mostly began by drawing two metals together as the O between them made way. It had no learned potential, hops or settling, so how fast its form arises is unknown, and charge 0 wasn't started from it. A formation energy has the Fermi level at the conduction edge, counts O from ½O₂ and H from ½H₂ at rest, and has Kumagai and Oba's correction for a charge's images. A level (q/q′) is the Fermi level at which those charges tie. Levels are counted from the same method's conduction edge in the perfect cell, with its atoms at rest, so a negative one is in the gap and a positive one in the band. That edge is at Γ, from a 2×2×2 mesh. Electrons that spread over more than a quarter of the atoms are the band's, and give no value. Atoms' shares and charges, lengths and harmonic wavenumbers are r²SCAN's. A free energy adds the ideal gas and three modes for each atom that comes or goes, and no other change in the film's vibrations or edges. To see whether the glass itself had relaxed, each full shell's form was undone, with any missing O put back in the best of up to 25 holes. A form one hop away wasn't, and may include such a gain. It's the end of one of the lowest few hops, and others may end lower. In, Ga and Zn count as bonded to O within 2.65, 2.35 and 2.5 Å, and to H within 2.45, 2.2 and 2.25. A bond to O is broken or made if it passes that by 0.15 Å on both sides. Coordinates are in Å from the O, the vacant site, the H or the middle of two H.", "film's_making": "The film is modelled by 8 cubic, periodic and stoichiometric cells of 174 atoms, with no surface and no hydrogen of their own. A learned potential cooled each from a melt, at 10 K/ps from 1,900 to 700 K, at no pressure. r²SCAN relaxed the cells to zero pressure, though a cube keeps a shear stress of about 1 GPa, and aged them: it put a vacancy (neutral, and +2) or a proton at each O, or a hydride beside each metal atom, relaxed, undid that and relaxed again, and kept any form that was over 0.04 eV lower with no O–O or metal–metal bond. A wider search can still find lower ones. A sputtered or ALD film isn't made so, and its structure may differ.", "known_errors": "At 34 sites r²SCAN's search was repeated with twice the effort and another seed. Of their 60 forms, 49 kept their energy within 0.05 eV. Seven came out lower, by up to 0.4 eV (about 30% of r²SCAN's gap), and four higher, by up to 0.75. Forms in five compositions were relaxed again in cells eight times as large, in r²SCAN at the lower cutoff and with no new search. Some bare vacancies then gave their electrons to the band, and fell by 0.4 to 1.5 eV (30% of r²SCAN's gap or more), so the small cell can hold forms that a film wouldn't. They were all three neutral ones whose filled level lay within 0.3 eV of the conduction edge, three of 13 from there to 0.7, and seven of nine at +1 within 0.6, but none of 13 deeper forms. With electrons kept at the defect, 39 levels moved by 0.05 eV (root mean square; 4% of that gap), and 81 formation energies by 0.06, but 20 others, in which more than five atoms move over 0.5 Å, by 0.18 (15%). At the same structures, 16 r²SCAN levels differed in VASP by 0.04 eV, and 40 formation energies by 0.07 (root mean squares; 3 and 5% of the gap). From each method's conduction edge, 29 levels lay on average 0.57 eV higher in r²SCAN than in the RPA with G₀W₀'s edge, and 0.40 higher in HSE06 (19 and 14% of G₀W₀'s gap). DD-PBE0's and HISS's differed from the RPA's by 2 and 5% of it (root mean squares), though their gaps are 17% wider. Those tests were made before the hydroxyl was searched at −1. With about twice the starts its energy stayed within 0.05 eV at 17 of 24 sites, fell at six, by up to 0.3 eV (about 25% of r²SCAN's gap), and rose at one, by 0.4. A site then also starts from the whole cell's other minima, which lowered about one in eight, by a median of 0.3 eV and up to 1.2. Others may be missed by as much. In cells eight times as large, 20 forms with two electrons trapped beside one H were relaxed again too. Five of the nine whose filled level lay over r²SCAN's conduction edge or within 0.3 eV of it gave them to the band, but none of 11 deeper ones. With their electrons kept, their levels moved by 0.05 eV (root mean square; 3% of r²SCAN's gap). With the hydroxyl, 13 r²SCAN levels differed in VASP by 0.02 eV (2% of the gap), and 11 lay on average 0.57 eV over the RPA's, HSE06's 0.36 over, DD-PBE0's 0.04 under and HISS's 0.06 over (19, 12, 1 and 2% of G₀W₀'s gap). The correction for images puts its whole charge at the H, which by a model of two point charges lowers its level by about 0.02 eV.", "lab_check": "We found no measured thermodynamic level or formation energy of this defect in an amorphous film, so those and their trends with composition are unchecked. r²SCAN and HSE06 make H a shallow donor in crystalline ZnO, In₂O₃ and β-Ga₂O₃, as H or muonium is observed to be, while DD-PBE0 and HISS put its (+1/−1) level 0.3 eV under β-Ga₂O₃'s conduction edge. In dense amorphous InGaZnO₄ each method makes the lowest H⁺ stabler than the lowest H⁻ up to the conduction edge, in all eight cells, and in HSE06 no neutral atom was stable at any of 58 sites, as measured carriers and muons imply. A hydroxyl beside two trapped electrons, which was searched after that check, is stabler than the cell's lowest H⁺ at the edge in one of them in DD-PBE0 and HISS, and in none in r²SCAN or HSE06. With no bar set, H⁻'s filled level there (at the 50 or so sites where it stood out from the valence band) was on average 27% shallower in HSE06 than a measured state that grows with H but may be OH's, and 3 to 6% deeper in HISS and DD-PBE0. Five of hydrogen's harmonic wavenumbers in crystalline ZnO and In₂O₃ were 5.3% from measured ones in r²SCAN (root mean square, with the stretches' anharmonicity taken out), which just misses our bar of 5%. HSE06's gap of amorphous InGaZnO₄ is 21% under measured ones, and DD-PBE0's and HISS's are 8 to 9% over.", "cell": {"atoms": "In24 Ga36 Zn12 O102", "side_Å": 13.03, "film's_density_g/cm³": 5.81}, "site": "cell 1, site 86, an O that was chosen at random, apart from its cell's others", "cell's_gap_eV": {"r²SCAN": 1.36, "HSE06": 2.52, "DD-PBE0": 3.54, "HISS": 3.45, "HSE06, relaxed": 2.57}, "calculated_static_permittivity_in_the_correction": 12.9, "charges": [{"charge": "+1", "starting_structures": "54, of which 9 went to another place or bonding", "hydrogen_is": "a hydroxyl", "hydrogen": [{"nearest_O_Å": 0.971, "next_O_Å": 2.07, "between_those_O_Å": 2.67, "nearest_O's_metals": "Ga at 1.88 Å (5 O), In at 2.21 Å (6 O)", "Bader_charge_e": 0.58}], "from_the_chosen_site_Å": 2.19, "film's_change": {"furthest_move": "O by 0.39 Å"}, "atoms_within_3.5_Å_xyz": "H 0.00 0.00 0.00; O -0.40 -0.62 0.63; O 0.77 -0.74 -1.77; Ga -1.24 0.38 1.98; O 2.06 1.29 0.02; In 0.61 -2.35 -0.32; Zn 1.78 0.04 1.72; Ga -0.80 -0.13 -2.48; O 2.33 -1.46 0.57; O 0.38 1.13 2.55; Ga 2.42 0.21 -1.51; O -1.51 1.55 -2.01; O -2.08 -1.32 -1.77; O -2.10 1.96 1.50; O -3.07 -0.46 1.26; Zn -1.82 2.89 -0.40", "H's_wavenumbers_cm⁻¹": [3624, 1023, 617], "formation_energy_eV": {"r²SCAN": -0.53, "HSE06": -0.35, "DD-PBE0": 0.07, "HISS": 0.0, "HSE06, relaxed": -0.32}, "of_which_the_images'_correction_in_r²SCAN_eV": 0.12, "to_add_for_a_free_energy_eV": {"for its H, against 0.05 bar of H₂": {"100 °C": 0.44, "250 °C": 0.56}}}, {"charge": "0", "searched_without": "any start from the hydroxyl beside trapped electrons, which with one electron may be a form too, and the lowest", "starting_structures": "2, of which 1 gave electrons to the conduction band", "hydrogen_is": "H on metal", "hydrogen": [{"nearest_O_Å": 2.26, "its_metals": "Zn at 1.76 Å (5 O)", "Bader_charge_e": -0.08}], "from_the_chosen_site_Å": 3.23, "film's_change": {"furthest_move": "O by 0.15 Å"}, "formation_energy_eV": {"r²SCAN": 2.06, "HSE06": 2.31, "DD-PBE0": 2.32, "HISS": 2.36, "HSE06, relaxed": 2.29}}, {"charge": "−1", "searched_as": "H⁻ on metal", "starting_structures": "45, of which 5 went to another place or bonding and 8 gave electrons to the conduction band", "hydrogen_is": "H on metal", "hydrogen": [{"nearest_O_Å": 2.585, "its_metals": "Zn at 1.56 Å (3 O)", "Bader_charge_e": -0.41}], "from_the_chosen_site_Å": 3.37, "film's_change": {"furthest_move": "O by 0.71 Å", "move_over_0.5_Å": "1 O", "bonds_broken": "2 Zn–O"}, "atoms_within_3.5_Å_xyz": "H 0.00 0.00 0.00; Zn -1.19 1.00 0.14; Ga 2.19 1.19 -0.56; O 0.73 2.05 -1.40; O -1.72 0.04 2.03; Ga -0.64 -1.51 2.13; O 2.69 -0.49 0.15; O -1.15 -0.35 -2.50; O 0.90 -0.63 2.77; O 1.84 2.01 1.25; O 0.33 -2.78 1.27; Ga -0.26 -1.97 -2.40; O -3.12 0.22 -0.27; Ga 1.08 1.14 2.73; Zn -0.11 1.18 -2.99; Zn 2.16 -1.81 1.76; O 1.30 -2.56 -1.69; O 2.49 0.01 -2.29; O -2.17 2.64 0.40", "H's_wavenumbers_cm⁻¹": [1723, 749, 570], "highest_filled_Kohn–Sham_level_with_over_8%_on_H,_where_near_or_over_the_valence_edge_eV": {"r²SCAN": -1.13, "HSE06": -2.04, "DD-PBE0": -3.02, "HISS": -2.84, "HSE06, relaxed": -2.06}, "formation_energy_eV": {"r²SCAN": 1.11, "HSE06": 0.96, "DD-PBE0": 0.5, "HISS": 0.47, "HSE06, relaxed": 0.92}, "of_which_the_images'_correction_in_r²SCAN_eV": 0.13, "to_add_for_a_free_energy_eV": {"for its H, against 0.05 bar of H₂": {"100 °C": 0.3, "250 °C": 0.42}}}, {"charge": "−1", "searched_as": "a hydroxyl beside two trapped electrons", "starting_structures": "101, of which 45 gave electrons to the conduction band, 2 went to another place or bonding and 8 trapped their charge elsewhere in the film", "hydrogen_is": "a hydroxyl", "hydrogen": [{"nearest_O_Å": 1.003, "next_O_Å": 1.65, "between_those_O_Å": 2.59, "nearest_O's_metals": "Ga at 1.90 Å (4 O), Ga at 1.98 Å (3 O)", "Bader_charge_e": 0.64}], "trapped_electrons": {"of_the_highest_filled_level": "Ga with 3 O has 29% (and gains 0.74 e), In with 4 O has 13% (and gains 0.37 e)", "closest_of_those_metals": "Ga–In at 2.75 Å, against 3.59 in the perfect film"}, "from_the_chosen_site_Å": 3.37, "film's_change": {"furthest_move": "Ga by 1.24 Å", "move_over_0.5_Å": "1 Ga and 1 O", "bonds_broken": "1 In–O and 1 Ga–O"}, "atoms_within_3.5_Å_xyz": "H 0.00 0.00 0.00; O -0.94 0.05 -0.35; O 1.21 0.33 1.07; Ga -2.20 -0.43 1.11; O 1.95 -0.57 -1.58; Ga -1.64 -0.53 -2.02; In 2.48 1.14 -0.36; In 0.28 1.68 2.41; O -1.56 0.44 2.64; O -1.90 -2.41 0.95; Ga 1.26 0.45 -2.92; O 0.68 -3.17 -0.63; Ga 2.23 -2.27 -1.01; O -0.51 0.02 -3.30; In 2.11 -1.15 2.36; O 1.68 2.05 -2.12; O 0.59 3.24 0.89; Ga -0.23 -3.33 0.99", "H's_wavenumbers_cm⁻¹": [2980, 1057, 824], "trapped_electrons'_Kohn–Sham_level_eV": {"r²SCAN": -0.28, "HSE06": -0.82, "DD-PBE0": -1.69, "HISS": -1.29, "HSE06, relaxed": -0.94}, "formation_energy_eV": {"r²SCAN": 1.18, "HSE06": 1.01, "DD-PBE0": 0.63, "HISS": 0.87, "HSE06, relaxed": 0.98}, "of_which_the_images'_correction_in_r²SCAN_eV": 0.1, "to_add_for_a_free_energy_eV": {"for its H, against 0.05 bar of H₂": {"100 °C": 0.42}}, "relaxed_at_+1,_in_r²SCAN_at_the_lower_cutoff": {"over_the_form_given_at_+1_eV": 0.32, "film's_furthest_atom_from_its_first_place_Å": 0.78}}], "level_(+1/−1)_from_the_conduction_edge_eV": {"r²SCAN": 0.82, "HSE06": 0.66, "DD-PBE0": 0.22, "HISS": 0.24, "HSE06, relaxed": 0.62}, "that_level_with_each_form_at_−1_eV": {"searched as H⁻ on metal": {"r²SCAN": 0.82, "HSE06": 0.66, "DD-PBE0": 0.22, "HISS": 0.24, "HSE06, relaxed": 0.62}, "searched as a hydroxyl beside two trapped electrons": {"r²SCAN": 0.85, "HSE06": 0.68, "DD-PBE0": 0.28, "HISS": 0.43, "HSE06, relaxed": 0.65}}, "stable_charge_at_the_conduction_edge,_before_any_hop": {"r²SCAN": "+1", "HSE06": "+1", "DD-PBE0": "+1", "HISS": "+1", "HSE06, relaxed": "+1"}, "those_methods_agree_on_it": true, "repeats": [{"method": "r²SCAN in VASP 6.6.1, with its usual PAW potentials (In_d, Ga_d, Zn, O and H), at 600 eV and at the same k-point and structures. Where a filled level lies within 0.5 eV of the conduction edge, the lower of a singlet and a triplet is taken. A charged cell's PBEsol start warns of BRMIX, as it begins from neutral atoms. The gases, the alignment, the gap and the edge are VASP's own, the last two from a run at Γ alone.", "cell's_gap_eV": 1.31, "formation_energy_by_charge,_with_the_first_form_at_−1_eV": {"+1": -0.51, "−1": 1.15}, "level_(+1/−1)_with_the_first_form_at_−1,_from_the_conduction_edge_eV": 0.83}, {"method": "Exact exchange with RPA correlation in our DFT code, on r²SCAN's orbitals, with a screening cutoff of 200 eV and at the same k-point and structures. The program warns of so coarse a mesh, but in one InGaZnO₄ cell a 2×2×2 one moved a level and two barriers by under 0.01 eV (about 1% of a barrier). The gap and the edge are G₀W₀'s, on r²SCAN, with a 2×2×2 mesh and a screening cutoff of 100 eV, and the images' correction is r²SCAN's.", "cell's_gap_eV": 3.1, "level_(+1/−1)_with_the_first_form_at_−1,_from_the_conduction_edge_eV": 0.2}], "notes": ["In the second form at −1, in r²SCAN, the highest filled level lies over the conduction edge or within 0.3 eV of it, so in a larger cell the band may take its electrons."], "note_on_the_runs": "A run of rough relaxations has up to four, with the time of all and the steps of the longest.", "run_times": ["rough r²SCAN relaxations of a search, in our DFT code, 28 runs (174 to 175 atoms): 42 to 870 s each on 8 vCPUs (AMD EPYC, Intel Xeon).", "relaxations with a learned potential, and not DFT, 2 runs (175 atoms): 3 to 7 s each on one shared H100.", "r²SCAN relaxation and single point, in our DFT code, 4 runs (175 atoms): 211 to 353 s each on 8 vCPUs (AMD EPYC).", "single points in HSE06, DD-PBE0, HISS, with the search for lower states, in our DFT code, 4 runs (175 atoms): 41 to 115 s each on one H100.", "HSE06 relaxation and single point, in our DFT code, 4 runs (175 atoms): 24 to 45 s each on one H100.", "r²SCAN force constants by finite differences, in our DFT code, 3 runs (175 atoms): 282 to 1,403 s each on 8 vCPUs (AMD EPYC, Intel Xeon).", "rough r²SCAN relaxations of a search, in our DFT code, 30 runs (174 to 175 atoms): 193 to 1,071 s each on 4 vCPUs (AMD EPYC, Intel Xeon).", "the molecule H₂ in each method, in our DFT code (2 atoms): 59 s on one H200.", "single point with r²SCAN, then GW, in our DFT code (174 atoms): 42 s on one H100.", "single point with r²SCAN, then the RPA, in our DFT code, 2 runs (175 atoms): 97 to 105 s each on one H100.", "rough r²SCAN relaxations of a search, in our DFT code (174 atoms): 13 s on one H200.", "r²SCAN relaxation and single point, in our DFT code (174 atoms): 17 s on one H200.", "single points in HSE06, DD-PBE0, HISS, with the search for lower states, in our DFT code (174 atoms): 57 s on one H200.", "HSE06 relaxation and single point, in our DFT code (174 atoms): 25 s on one H200.", "single points in r²SCAN, HSE06, DD-PBE0, HISS, with the search for lower states, in our DFT code (174 atoms): 138 s on one H200.", "single points in HSE06, with the search for lower states, in our DFT code (174 atoms): 40 s on one H200."]}